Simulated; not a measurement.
{"property": "capture of carriers at a defect's level", "host": "cubic BN", "formula": "BN", "space_group": "F-43m", "defect": "C on a site of B", "symbol": "C_B", "level": "(0/-1)", "series": ["Capture at the levels of C_B in cubic BN", "Capture at the (0/-1) level of C_B in cubic BN, alone and with a neighbouring defect", "Capture at the (0/-1) level of defects on a site of B in cubic BN", "Capture at the (0/-1) level of C on a cation's site, in several hosts"], "method": "Every value is calculated by DFT, and not measured, in our plane-wave PAW DFT code. Each is under its method's name: the screened hybrid HSE06; DD-r²SCAN, which is r²SCAN with a share of 1/ε∞ = 0.224 of unscreened exact exchange; the middle-range hybrid HISS; or plain r²SCAN, whose gap is too narrow. The cell has 216 sites, on r²SCAN's lattice, with one mean-value k-point and smooth cutoffs centred on 480 eV (HSE06 and HISS) and 510 eV (DD-r²SCAN and r²SCAN). Each charge's start came from a search of many sites, shapes and spins in r²SCAN and HSE06, on an earlier build. HSE06 relaxed those starts. To find two states that a downhill path joins, one charge's structure is then given the other charge and relaxed. Each method relaxed both states at those spins, and followed each along the line through the minima, with closed shells kept unpolarised. Lower electronic states were searched for at both minima's structures, and not at the other points. The points take a looser SCF tolerance than the default, which moved a test's energy by under 0.2 meV. Where the carrier leaves its orbital on the defect, the difference of the two curves is extended as a straight line. Levels have Kumagai and Oba's correction (Phys. Rev. B 89, 195205), and count from that method's own band edges. The ions beyond the cell are added, as a second vibration that a point charge displaces, to the relaxation energies, Huang–Rhys factors, light, barriers and cross-sections. Cross-sections follow Alkauskas, Yan and Van de Walle (Phys. Rev. B 90, 075202), on each method's anharmonic curves. All take HSE06's electron–phonon coupling with the bands within 26 meV of the edge, uncorrected for the cell's charge, and a point charge's Sommerfeld factor at HSE06's harmonic mean mass. That analysis is by our own code. There is no spin–orbit coupling, dispersion term, vibrational entropy or narrowing of the gap by vibrations.", "lab_check": {"result": "This kind missed most of the marks that were set before it was compared with measurements. Only its levels passed. The figures are HSE06's, mostly for Si, Ge and GaN, and no gate oxide or silicon nitride was checked.", "levels": "Passed in HSE06 and DD-r²SCAN, and missed in the other two. 55 of 57 were found, and missed by 0.13 eV on average (10% of the gap), and by up to 0.67. DD-r²SCAN's missed by 0.13, HISS's by 0.18 and r²SCAN's by 0.28. Differences within a host missed by 0.14 eV, which is 90% of their mean size, though those over 0.2 eV had the right sign in 93% of pairs. The only three in oxides (Ga₂O₃ and ZnO) were all about 0.4 eV too shallow (34 to 71% of their depth). HSE06's gaps of GaN and AlN are 8% too narrow, and the other hybrids' 5 to 16% too wide. Oxides' gaps may be further off.", "relaxation_energies": "Missed. 20 were too large by 0.17 eV on average (53% of the measured mean), as an offset and not a factor, and the other hybrids' were larger still. In GaN about 0.07 eV of that comes from how the measured ones are defined. Changes within a host were good to 28%, and those over 0.1 eV had the right sign in 96% of pairs. Ten phonon energies were 37% too low, largely as they leave out the ions beyond the cell.", "light": "Missed. All 16 energies were too low, by 0.45 eV on average (17%; DD-r²SCAN's missed by 12% and HISS's by 11%) and by up to 1.3 in ZnO, though changes over 0.2 eV within a host all had the right sign. Ten widths in GaN were within 11% on average, but their order was unreliable.", "cross_sections": "Missed badly. 30 of 44 got a value. The 16 that release under three times their relaxation energy were off by a median factor of 10, and by up to 10⁵. The other 14 were off by a median factor of about 6,000, and by up to 10¹⁰ or more, nearly all too low, as were all 7 at attractive centres.", "barriers": "Missed. The cross-sections' own had a value for only 11, which missed by 0.02 eV on average, or as much as their size. Of the 16 classical barriers on the curves, 8 were under 0.1 eV, and the rest were 0.12 to 2.3 eV. So a high barrier or a small cross-section here doesn't show that the real capture is slow."}, "known_error": "A random sample, of 69 levels of 25 defects, was repeated in HSE06 in a cell about twice as large, at one k-point. In gaps over 2 eV the levels moved by 0.3% of the gap on average, the relaxation energies by 1.5% of their mean and the barriers by 5% of theirs. In narrower gaps those were 1.3%, 7% and 27%, the last mostly in a few cases. Cross-sections typically moved under twofold, but at worst by over 10⁵ (in Ge). By the later, fuller set of those repeats, about one in nine distances between the minima, and one in seven Huang–Rhys factors, moved by 10% or more. Searching 26 crossings in all coordinates changed their barriers by about 20% of their mean, and lowered 5 by over 0.1 eV. In a small cell, VASP's HSE06 repeated 172 sums of the two relaxation energies to 0.3% of their mean in the wider gaps, and to 0.5% in the narrower. In one more it ended in another electronic state, and was 55% higher. A barrier that rests on an extended curve is rough. Searching 61 defects again, with three times the random moves, found a lower state at 7 of their 183 stable charges (4%).", "definitions": "Q is the mass-weighted distance along the straight line from the higher charge's minimum (x = 0) to the lower's (x = 1). A charge's relaxation energy is its energy at the other's structure above its own minimum. Its phonon energy is from the cell's curvature along Q about that minimum, and its Huang–Rhys factor counts the phonons in its relaxation. A barrier on the curves is the least classical energy at which the two states meet, with the carrier at its band's edge. Tunnelling or a crossing off the line can make a real activation energy far lower, and a repulsive centre's field adds to it. Marcus's is (released − λ)²/4λ, for the mean relaxation energy λ, where the two are within twofold. A capture is inverted if it releases more than the final charge's relaxation energy. Light's energies are vertical ones, between the level and that band's edge. They're given where they lie in the gap and both charges keep the carrier on the defect, and don't show that it glows. A width is at half height, for a Gaussian. It takes one vibration along the line for all those in the cell, and so is narrower than they would give wherever soft and stiff ones both take part. A cross-section is for direct capture by many phonons alone, into one final structure, and is the coefficient over √(3kT/m), with the density-of-states mass. It leaves out capture through excited or hydrogen-like states, other vibrations, Auger capture and light, so a real one can be far larger. The carrier is taken to be in its band, though many oxides trap holes by themselves. A host's atom between the sites, with an empty site beside it, has sometimes just swung aside by about 1 Å, with its bonds whole. A small v is a vacancy.", "notes_with_values_in_HSE06_unless_they_name_another_method": ["Some of these results are doubtful; see the notes after them."], "band_gap_eV": {"HSE06": 5.79, "DD-r²SCAN": 6.68, "HISS": 6.65, "r²SCAN": 5.0}, "level_above_valence_band_eV": {"HSE06": 5.02, "DD-r²SCAN": 5.52, "HISS": 5.51, "r²SCAN": 4.53}, "distance_between_the_minima_u½Å": {"HSE06": 2.22, "DD-r²SCAN": 2.26, "HISS": 2.29, "r²SCAN": 2.21}, "longest_move_of_an_atom_Å": {"HSE06": 0.5, "DD-r²SCAN": 0.51, "HISS": 0.52, "r²SCAN": 0.49}, "part_of_each_relaxation_energy_from_ions_beyond_the_cell_eV": 0.15, "states": [{"charge": 0, "net_spin_μB": 1, "structure_in_HSE06": "One C lies 0.31 Å from a 4-fold site of B, with 3 N at 1.46 Å.", "relaxation_energy_eV": {"HSE06": 3.18, "DD-r²SCAN": 3.38, "HISS": 3.52, "r²SCAN": 3.06}, "phonon_energy_meV": {"HSE06": 104, "DD-r²SCAN": 105, "HISS": 108, "r²SCAN": 103}, "Huang_Rhys_factor": {"HSE06": 30.0, "DD-r²SCAN": 32.0, "HISS": 32.0, "r²SCAN": 29.0}}, {"charge": -1, "net_spin_μB": 0, "structure_in_HSE06": "One C lies 0.66 Å from a 4-fold site of B, with 3 N at 1.47 to 1.48 Å and 1 B at 1.60 Å. Of the host's other atoms, these have drawn apart: B–N from 1.56 to 2.13 Å.", "relaxation_energy_eV": {"HSE06": 1.11, "DD-r²SCAN": 1.26, "HISS": 1.38, "r²SCAN": 0.95}, "phonon_energy_meV": {"HSE06": 100, "DD-r²SCAN": 104, "HISS": 108, "r²SCAN": 97}, "Huang_Rhys_factor": {"HSE06": 11.0, "DD-r²SCAN": 12.0, "HISS": 12.0, "r²SCAN": 9.2}}], "electron_capture": {"reaction": "C_B(0) + e⁻ → C_B(-1)", "centre": "neutral", "energy_released_eV": {"HSE06": 0.77, "DD-r²SCAN": 1.16, "HISS": 1.14, "r²SCAN": 0.47}, "barrier_on_the_curves_eV": {"HSE06": 0.09, "DD-r²SCAN": 0.01, "HISS": 0.04}, "absorbed_light_that_frees_the_carrier_eV": {"HSE06": 3.95, "DD-r²SCAN": 4.54, "HISS": 4.66, "r²SCAN": 3.53}, "doubts_on_the_cross_section": "A value over 1.0e-13 cm² passes what s-wave scattering allows at 300 K, so it only shows that the capture is very fast.", "direct_multiphonon_cross_section_at_300_K_cm²": {"HSE06": 4.3e-14, "DD-r²SCAN": 2e-13, "HISS": 1.3e-13, "r²SCAN": 6.5e-16}, "its_range_among_the_hybrids_in_decades": 0.7, "in_HSE06": {"coupling_eV_per_u½Å": 0.18, "coupling_taken_at": "C_B(-1)", "Sommerfeld_factor_at_300_K": 1.0, "coefficient_at_300_K_cm³_per_s": 7.9e-07, "cross_section_cm²": {"150 K": 6e-14, "450 K": 3.7e-14}, "its_activation_energy_near_300_K_eV": -0.01}}, "hole_capture": {"reaction": "C_B(-1) + h⁺ → C_B(0)", "centre": "attractive", "energy_released_eV": {"HSE06": 5.02, "DD-r²SCAN": 5.52, "HISS": 5.51, "r²SCAN": 4.53}, "barrier_rests_on_an_extended_curve_in": "HSE06, DD-r²SCAN, HISS and r²SCAN", "emitted_light_eV": {"HSE06": 1.84, "DD-r²SCAN": 2.14, "HISS": 1.99, "r²SCAN": 1.46}, "its_width_at_0_K_eV": {"HSE06": 0.81, "DD-r²SCAN": 0.85, "HISS": 0.87, "r²SCAN": 0.75}, "doubts_on_the_cross_section": "An attractive centre often captures much faster through its hydrogen-like states.", "direct_multiphonon_cross_section_at_300_K_cm²": {"HSE06": 2.6e-17, "DD-r²SCAN": 3.9e-18, "HISS": 1.9e-17, "r²SCAN": 2.3e-16}, "its_range_among_the_hybrids_in_decades": 0.8, "in_HSE06": {"coupling_eV_per_u½Å": 0.33, "coupling_taken_at": "C_B(-1)", "Sommerfeld_factor_at_300_K": 16.0, "coefficient_at_300_K_cm³_per_s": 3e-10, "cross_section_cm²": {"150 K": 4.5e-17, "450 K": 2.5e-17}, "its_activation_energy_near_300_K_eV": -0.01}}, "agreement_between_methods": {"the_level_lies": {"in the gap's upper half": "HSE06, DD-r²SCAN, HISS and r²SCAN"}, "the_lower_barrier_on_the_curves_is": {"the electron's": "HSE06, DD-r²SCAN, HISS and r²SCAN"}, "the_electron's_capture_is": {"not inverted": "HSE06, DD-r²SCAN, HISS and r²SCAN"}, "the_hole's_capture_is": {"inverted": "HSE06, DD-r²SCAN, HISS and r²SCAN"}, "range_of_λ_among_the_hybrids_as_percent_of_its_mean": 13}, "atoms_in_HSE06": {"orbital_that_takes_the_carrier": "By Löwdin's projections at x = 0.4 and one k-point, which can make like atoms differ, it has 46% on C1 (mostly p), 11% on N4 (mostly p) and 5% on B1 (mostly p), and 3% on the half of the atoms that is furthest from the defect.", "bonds_and_near_distances_that_change_most_Å_from_0_to_-1": ["B1–C1 2.347 → 1.602", "B1–N5 1.550 → 2.135", "C1–N4 2.05 → 2.38", "N5–B5 1.560 → 1.493", "N5–B3 1.565 → 1.498", "N5–B4 1.564 → 1.498", "N1–B2 1.598 → 1.541"], "columns": "atom | place at x = 0, in Å from the defect's middle | move to x = 1, in Å | moments at x = 0 and 1, in μB | Bader charges likewise", "nearest_atoms": ["C1 | 0.00 0.00 0.00 | 0.22 -0.22 0.16 | 0.45 0.00 | 0.95 0.41", "N1 | 0.73 -0.74 -1.02 | -0.03 0.03 -0.12 | 0.04 0.00 | -1.85 -1.85", "N2 | 0.73 1.02 0.74 | 0.02 0.01 0.01 | 0.04 0.00 | -1.85 -1.85", "N3 | -1.02 -0.73 0.74 | -0.01 -0.02 0.01 | 0.04 0.00 | -1.85 -1.85", "N4 | -1.19 1.18 -1.18 | 0.01 -0.01 0.01 | 0.19 0.00 | -2.10 -2.25", "B1 | 1.66 -1.66 -0.15 | -0.30 0.30 0.25 | 0.02 0.00 | 2.24 2.14", "B2 | -0.19 -1.62 -1.97 | 0.00 0.00 -0.03 | 0.01 0.00 | 2.23 2.25", "N5 | 2.54 -2.54 -1.07 | 0.05 -0.05 -0.06 | 0.01 0.00 | -2.24 -2.22", "B3 | 3.43 -1.63 -1.98 | -0.02 -0.03 0.01 | 0.00 0.00 | 2.24 2.24", "B4 | 1.63 -3.44 -1.98 | 0.03 0.02 0.01 | 0.00 0.00 | 2.24 2.24", "B5 | 3.44 -3.44 -0.17 | -0.02 0.02 -0.04 | 0.00 0.00 | 2.24 2.24"]}, "curves_in_HSE06": {"columns": "x | Q in u½Å | the cell's energy in eV above its own minimum, of C_B(0) | of C_B(-1). Brackets mark a point that the curve leaves out, as one charge's electrons are changing their state there or before it, and a dash one that wasn't obtained.", "points": ["-0.53 | -1.18 | 2.645 | (4.200)", "-0.41 | -0.91 | 1.435 | (2.916)", "-0.28 | -0.63 | 0.629 | 1.996", "-0.17 | -0.37 | 0.201 | 1.428", "0.00 | 0.00 | 0.000 | 0.960", "0.20 | 0.44 | 0.216 | 0.723", "0.40 | 0.89 | 0.735 | 0.594", "0.60 | 1.33 | 1.405 | 0.407", "0.80 | 1.78 | 2.161 | 0.153", "1.00 | 2.22 | 3.033 | 0.000", "1.21 | 2.69 | (4.079) | 0.355", "1.27 | 2.82 | – | 0.617", "1.38 | 3.06 | – | 1.444", "1.48 | 3.28 | – | 2.662"]}, "host_crystal": {"primitive_cell_Å": ["1.8049 -1.8049 0.0000", "-1.8049 0.0000 -1.8049", "1.8049 1.8049 0.0000"], "supercell_matrix": [[-3, 0, 3], [-3, 0, -3], [-3, -6, -3]], "nearest_image_Å": 10.8, "means_over_directions_in_r²SCAN": {"optical_permittivity": 4.46, "static_permittivity": 6.93, "mean_longitudinal_optical_phonon_meV": 161}, "masses_of_one_band_and_valley_in_HSE06": {"electron": {"density_of_states": 0.41, "harmonic_mean": 0.37}, "hole": {"density_of_states": 1.0, "harmonic_mean": 0.49}}}, "notes_on_the_results": {"notes_with_values_in_HSE06_unless_they_name_another_method": ["C_B(0) is never the lowest charge (a negative U), by at least 0.13 eV: +1 and -1 are equal at 5.15 eV from the valence band's edge."]}, "run_times": ["HSE06 relaxation and search for lower electronic states in our DFT code, 3 runs (216 atoms): 17 to 22 s each on one H100.", "HSE06 in our DFT code: both charges' relaxations, the points of both curves, and the searches for lower electronic states (216 atoms): 118 s on one H100.", "HSE06 relaxation of the perfect supercell, and band edges in the primitive cell, in our DFT code (216 atoms): 10 s on one H100.", "HSE06 electron–phonon couplings with the band edges in our DFT code (216 atoms): 83 s on one H100.", "DD-r²SCAN in our DFT code: both charges' relaxations, the points of both curves, and the searches for lower electronic states (216 atoms): 227 s on one H100.", "DD-r²SCAN relaxation of the perfect supercell, and band edges in the primitive cell, in our DFT code (216 atoms): 12 s on one H100.", "HISS in our DFT code: both charges' relaxations, the points of both curves, and the searches for lower electronic states (216 atoms): 151 s on one H100.", "HISS relaxation of the perfect supercell, and band edges in the primitive cell, in our DFT code (216 atoms): 22 s on one H100.", "r²SCAN in our DFT code: both charges' relaxations, the points of both curves, and the searches for lower electronic states (216 atoms): 470 s on 32 vCPUs (Intel Xeon 6975P-C).", "r²SCAN relaxation of the perfect supercell, and band edges in the primitive cell, in our DFT code (216 atoms): 12 s on 32 vCPUs (AMD EPYC 9755)."]}